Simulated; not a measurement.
{"formula": "TiIrPdZn", "space_group": "I-4m2", "property": "electric field gradients and quadrupole couplings", "method": {"name": "r²SCAN", "program": "our DFT code", "known_error": "These runs use's own PAW data, which differ from the ground state's."}, "notes": ["The gradients are for atoms at rest. Vzz is the tensor's principal value of largest size. A coupling is the size of eQVzz/h, for the isotope's tabulated quadrupole moment Q (Stone, IAEA, INDC(NDS)-0833, 2021).", "Spin–orbit coupling is left out, which can move the gradients at and beside Ir. In our tests it moved some heavy elements' by next to nothing, and Bi's in Bi₂Se₃ by over half."], "caution": "Some of these results are doubtful; see the notes after them.", "structure": {"cell": {"a": 4.063, "c": 6.936}, "sites": [["Ti", "2a", 0, 0, 0], ["Ir", "2c", 0, 0.5, 0.25], ["Pd", "2d", 0, 0.5, 0.75], ["Zn", "2b", 0, 0, 0.5]], "relaxed_in": "r²SCAN", "starting_structure": "a calculated one from the Alexandria database"}, "values": {"sites": {"Ti": {"Vzz_1e21_V_per_m2": -0.73, "asymmetry": 0.0, "isotope": "49Ti", "quadrupole_coupling_size_MHz": 4.36, "highest_NQR_line_MHz": 0.934}, "Ir": {"Vzz_1e21_V_per_m2": 6.26, "asymmetry": 0.0, "Vzz_axis": "along c", "isotope": "191Ir", "quadrupole_coupling_size_MHz": 123, "highest_NQR_line_MHz": 61.7}, "Pd": {"Vzz_1e21_V_per_m2": 4.0, "asymmetry": 0.0, "isotope": "105Pd", "quadrupole_coupling_size_MHz": 63.9, "highest_NQR_line_MHz": 19.2}, "Zn": {"Vzz_1e21_V_per_m2": -0.71, "asymmetry": 0.0, "isotope": "67Zn", "quadrupole_coupling_size_MHz": 2.09, "highest_NQR_line_MHz": 0.626}}}, "ground_state": {"method": "r²SCAN", "program": "our DFT code", "energy_above_hull_meV_per_atom": 61, "magnetic_order": "none"}, "notes_on_the_results": {"notes": ["By Löwdin's projections in our DFT code, Ir's d orbitals hold 8.23 electrons, and dxy + dx²−y² − (dxz + dyz)/2 − dz² is −0.01, with z along the axis of Vzz. These counts move charge from anions to cations, so they compare only between sites with like neighbours, and to about 0.03 electron. A positive imbalance makes Vzz more positive, but uneven p orbitals, which aren't counted, often outweigh it.", "The gradient at Pd is what is left of large parts that cancel. In our repeats of gradients over 0.3 × 10²¹ V/m² that passed our other checks, our DFT code's and VASP's sizes differed by over a quarter at 3 of 36 sites of Pd.", "The gradient at Ir is less sure than the known error says.", "At Ti, Pd and Zn, a coarser mesh of k-points may change the gradient by up to a quarter, or by 0.04 × 10²¹ V/m² where it is small."]}, "run_times": {"this_property": ["Our DFT code, r²SCAN single point with electric field gradients (4 atoms, 18,000 k-points): 81 s on 4 vCPUs (Intel Xeon).", "Our DFT code, r²SCAN single point with electric field gradients on a coarser k-mesh as a check (4 atoms, 6,912 k-points): 73 s on 4 vCPUs (Intel Xeon).", "Our DFT code, r²SCAN single point (4 atoms, 3,888 k-points): 37 s on 4 vCPUs (AMD EPYC).", "Together these used 13 vCPU-minutes."]}}